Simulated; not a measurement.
{"formula": "SrPd4SbP2", "space_group": "P4/mmm", "property": "relaxed structure and formation energy", "method": {"name": "r²SCAN", "program": "dft", "known_error": "On compounds other than oxides and halides in our tests, it missed measured formation enthalpies by 0.06 eV per atom and volumes by 1.6% on average. Its competing phases and elements may have used any of our builds. Put on one zero, their energies agreed within 0.13 meV per atom in nine of ten, but about one magnetic run in fifty ended in another state."}, "notes": ["A learned potential took the relaxation's first steps, and DFT finished it. No distortion of lower symmetry was looked for, except any that an order of spins or orbitals brings, so the crystal may be unstable against one.", "The values with spin–orbit coupling rest on a further run, with no atom moved. All the others leave it out.", "The hull is built from a list of measured and predicted phases of these elements, in the same method. Most of those were relaxed by a learned potential and then loosely by DFT, which in a few left the potential's cell as it was.", "In our tests the cohesive energies of 22 transition metals missed by 0.4 eV per atom on average, and a compound carries its elements' errors in proportion.", "The states at the Fermi level are averaged over about 0.1 eV.", "Our list of phases has no other structure of this formula, so none was compared."], "values": {"formation_energy_eV_per_atom": -0.708, "energy_above_hull_meV_per_atom": 39, "cohesive_energy_eV_per_atom": 4.15, "band_gap_eV": 0.0, "states_at_fermi_level_per_eV_per_atom": 0.46, "unenhanced_sommerfeld_coefficient_mJ_per_K2_per_mol_of_atoms": 1.07, "density_g_per_cm3": 7.87, "volume_Å3_per_atom": 18.38, "magnetic_order": "none", "formation_energy_with_spin_orbit_eV_per_atom": -0.703, "band_gap_with_spin_orbit_eV": 0.0, "states_at_fermi_level_with_spin_orbit_per_eV_per_atom": 0.46, "dimensions_of_bonding": 3, "is_polar": false, "nearest_neighbours_Å": {"P–P": 2.27, "Pd–P": 2.48, "Pd–Sb": 2.69, "Sr–Pd": 3.19}, "neighbours": {"Sr": "8 Pd at 3.19 Å and 8 P at 3.25 Å", "Pd": "2 P at 2.48 Å, 2 Sb at 2.69 Å, 5 Pd (4 at 3.05 and 1 at 3.20 Å) and 2 Sr at 3.19 Å", "Sb": "8 Pd at 2.69 Å [cube]", "P": "1 P at 2.27 Å, 4 Pd at 2.48 Å and 4 Sr at 3.25 Å"}, "shortest_distances_of_other_pairs_Å": {"Sr–Sb": 3.96}, "lowest_mixture_of_other_formulas": [{"formula": "SrPd4P2", "space_group": "Pnma", "share_of_atoms": 0.375, "formation_energy_eV_per_atom": -0.808, "structure_is_by_analogy": true}, {"formula": "Sr2Pd4P3", "space_group": "I-4m2", "share_of_atoms": 0.321, "formation_energy_eV_per_atom": -0.967, "structure_is_by_analogy": true}, {"formula": "PdSb", "space_group": "P6_3/mmc", "share_of_atoms": 0.25, "formation_energy_eV_per_atom": -0.429, "structure_is_from": "the Materials Project"}, {"formula": "PdP2", "space_group": "C2/c", "share_of_atoms": 0.054, "formation_energy_eV_per_atom": -0.497, "structure_is_from": "the Materials Project"}], "energy_above_that_mixture_meV_per_atom": 39}, "structure": {"cell": {"a": 4.311, "c": 7.91}, "sites": [["Sr", "1a", 0, 0, 0], ["Pd", "4i", 0, 0.5, 0.2975], ["Sb", "1b", 0, 0, 0.5], ["P", "2h", 0.5, 0.5, 0.1433]], "relaxed_in": "r²SCAN", "before_relaxation": {"source": "a calculated one from the Alexandria database", "space_group": "P4/mmm", "cell": {"a": 4.326, "c": 7.999}, "sites": [["Sr", "1a", 0, 0, 0], ["Pd", "4i", 0, 0.5, 0.2964], ["Sb", "1b", 0, 0, 0.5], ["P", "2h", 0.5, 0.5, 0.1424]]}}, "notes_on_the_results": {"notes": ["Through its 8 P, Sr shares faces with 4 Sr, and edges with 4 Sr. That count leaves out Pd and Sb.", "The formation energy is relative to fcc Sr (ferromagnetic in r²SCAN, unlike the real metal; the moments lower that metal by about 8 meV per Sr atom), fcc Pd (ferromagnetic in r²SCAN, unlike the real metal; the moments lower that metal by about 10 meV per Pd atom), rhombohedral Sb and black P (measured enthalpies usually start from red P or else from white P, which lies higher).", "No lower state came from starting with parallel spins."]}, "run_times": {"relaxation_and_ground_state": ["The learned potential PET-MAD, first guess at the structure, which DFT may not use (8 atoms): 15 s on 4 vCPUs (AMD EPYC).", "r²SCAN single point, 5 runs (8 atoms): from 7 s (216 k-points, light settings) to 16 s (576 k-points) on 4 vCPUs (AMD EPYC), summing to 57 s.", "r²SCAN relaxation (8 atoms, 294 k-points, 6 steps): 19 s on 4 vCPUs (AMD EPYC).", "r²SCAN relaxation (8 atoms, 576 k-points, 4 steps): 11 s on 16 vCPUs (AMD EPYC).", "r²SCAN single point with band energies (8 atoms, 294 k-points, bands at 160 k-points): 17 s on 4 vCPUs (AMD EPYC).", "r²SCAN single point with density of states (8 atoms, 128 k-points, 1,024-point k-mesh for the density of states): 15 s on 4 vCPUs (AMD EPYC).", "r²SCAN+SOC single point with density of states (8 atoms, 128 k-points, 1,024-point k-mesh for the density of states): 17 s on 16 vCPUs (AMD EPYC).", "Together these used 16 vCPU-minutes."]}}